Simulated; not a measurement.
{"film": "amorphous TeO₂", "guest": "V", "method": "Plane-wave PAW DFT in our DFT code, at Γ, in fixed periodic cells with one added atom of the guest. Many starts were proposed by a learned potential, and r²SCAN found every structure here, with a cutoff of 330 eV, coarse grids and a held total spin. Energies are single points at those structures, with a free spin and the program's search for lower electronic states, in r²SCAN, r²SCAN+rVV10 and PBEsol at 570 eV, and in HSE06 and DD-PBE0 at 510 eV. (The cutoffs are smooth, and the program's warnings quote their upper ends, 10% higher.) Another method may prefer another site, spin or path than r²SCAN's. DD-PBE0 is PBE0 with 1/ε∞ of exact exchange, here 0.22. A full shell with a wide gap was tested for a magnetic state only in r²SCAN. There is no spin–orbit coupling, and no thermal or zero-point term. A cell's highest filled and lowest empty Kohn–Sham levels are given where they lie at the guest, shifted for its images, which can put them outside the gap.", "cells": "The film is modelled by 6 periodic cells, with no surface, which were chosen from 8 for a low energy and a wide gap. First the learned potential PET-MAD-S 1.6 quenched them from the melt at a median rate of about 50 K/ps, with springs to keep hot anions from pairing. r²SCAN, in an earlier build of our DFT code, then aged each by keeping whichever of over 100 local disturbances lowered it, and r²SCAN+rVV10 relaxed it to zero stress. This record uses 2 of them.", "check_against_measurements": "We found no measured energy of solution or charge level to check these against. Ten ions' bonds in silica, two silicate glasses and As₂Se₃ were a mean of 3.7% from those in X-ray absorption, and mostly too long, which missed our mark of 3%. The measured ions have compensating charges nearby, which these lack, and six are in a glass of another composition.", "known_errors": "Cells scatter by a median 0.14 eV, and in 10 trials another seed's first search moved the stablest energy by a mean of 0.15 eV (each about 6% of a typical one), and at worst by 0.65 eV. In cells four times as large, 9 energies at charge +1 moved by a mean of 0.02 eV (about 1%), 16 at +2 by 0.10 eV (2%), and 10 at higher charges by 0.25 eV (5%), and at worst by 0.53 eV. About a tenth of charged sites have a potential that is centred away from the guest, and can be further off. VASP's r²SCAN, at the same structures, differed from 21 energies of solution by a mean of 0.04 eV (1.5%). A search twice as hard found a site over 0.1 eV lower for 16 of 81 charges, and ended that much higher for 3. Real films have rarer and deeper sites, and other defects, than a few small cells do, and their density may differ.", "film_alone": {"atoms_in_a_cell": {"O": 68, "Te": 34}, "density_g_per_cm3": 5.61, "r²SCAN_permittivity_at_Γ_as_a_median_of_three_cells": {"static": 24.56, "optical": 4.49}, "gap_at_Γ_eV": {"r²SCAN": 3.12, "r²SCAN+rVV10": 3.09, "PBEsol": 2.74, "HSE06": 3.91, "DD-PBE0": 4.42}}, "definitions": "An energy of solution is that of moving one atom from its own crystal (bcc V, relaxed in each semilocal method on a dense mesh), or from the vacuum, to the lowest site found in a cell. Any electrons go to or from the middle of that method's gap. A real contact sets another Fermi level, and each eV higher adds the charge × 1 eV, so a negative energy needn't mean that the metal dissolves. A charge is the whole cell's, and needn't be the guest's oxidation state. Its images are corrected by Kumagai and Oba's scheme. Charges from 0 to +5 were tried. A learned potential relaxed over 100 starts in a cell, in its voids and its bonds, and at each charge r²SCAN relaxed the lowest few and some others. In cell 1 r²SCAN also started from low sites found there for Al, Ru and Ti. In cell 2 r²SCAN also started from low sites found there for W, Nb and Ga. The guest replaces no atom, so a slow reaction with the film could end lower. A charge has values only if r²SCAN leaves no loose electron, hole or spin in the film in at least half of the cells, though the film's own bonds may take up or give a pair of electrons. A level under 0 or over the gap lies in a band. Two of the film's atoms count as bonded up to 0.33 Å over their covalent radii's sum, unless both are Si, Ge, B or P and they share two or more N, O or C neighbours. A bond is listed as broken or made only if their distance also changes by over 0.5 Å, and a metal's contacts with metals, Si or Ge aren't listed.", "stablest_charge_at_mid-gap": {"r²SCAN": "+3", "r²SCAN+rVV10": "+3", "PBEsol": "+5", "HSE06": "+4", "DD-PBE0": "+4"}, "references'_moments_μB": {"the_free_atom": 5.0}, "mean_charge_levels_over_the_valence_edge_eV": {"r²SCAN": {"+5/+4": 1.23, "+2/+1": 1.86, "+1/0": 1.86}, "r²SCAN+rVV10": {"+5/+4": 1.21, "+4/+3": 1.49, "+3/+2": 1.72, "+2/0": 1.86}, "PBEsol": {"+5/+3": 1.41, "+3/+2": 1.56, "+2/0": 1.75}, "HSE06": {"+5/+4": 1.34, "+4/+3": 2.1, "+3/+1": 2.13, "+1/0": 2.7}, "DD-PBE0": {"+5/+4": 1.67, "+4/+3": 2.32, "+3/+1": 2.41, "+1/0": 2.86}}, "methods_agree_on": {"the_stablest_charge": false, "the_sign_from_its_crystal": true, "the_sign_from_the_free_atom": true}, "by_charge": {"0": {"mean_from_its_crystal_eV": {"r²SCAN": -2.84, "r²SCAN+rVV10": -2.96, "PBEsol": -2.23}, "mean_from_the_free_atom_eV": {"r²SCAN": -7.49, "r²SCAN+rVV10": -7.88, "PBEsol": -8.21, "HSE06": -6.63, "DD-PBE0": -6.73}, "r²SCAN_lowest_sites": {"cell 1": {"film's_bonds_changed": {"broken": {"Te–O": 4}}, "guest's_Bader_charge_e": 2.04, "cell's_moment_μB": 1.0, "guest's_Hirshfeld_moment_μB": 0.95, "highest_filled_level": {"over_the_film's_valence_edge_eV": 1.2, "share_on_the_guest": 0.44}, "lowest_empty_level": {"over_the_film's_valence_edge_eV": 2.19, "share_on_the_guest": 0.66}}, "cell 2": {"film's_bonds_changed": {"broken": {"Te–O": 3}}, "neighbours_Å": "O 1.63, O 1.87, O 1.93, O 1.99", "guest's_Bader_charge_e": 1.98, "cell's_moment_μB": 1.0, "guest's_Hirshfeld_moment_μB": 1.0, "highest_filled_level": {"over_the_film's_valence_edge_eV": 1.28, "share_on_the_guest": 0.71}}}}, "+1": {"mean_from_its_crystal_eV": {"r²SCAN": -3.14, "r²SCAN+rVV10": -3.27, "PBEsol": -2.38}, "mean_from_the_free_atom_eV": {"r²SCAN": -7.79, "r²SCAN+rVV10": -8.18, "PBEsol": -8.35, "HSE06": -7.37, "DD-PBE0": -7.38}, "r²SCAN_lowest_sites": {"cell 1": {"charge_correction_in_that_eV": 0.08, "film's_bonds_changed": {"broken": {"Te–O": 25}, "made": {"Te–O": 25}}, "neighbours_Å": "O 1.85, O 1.86, O 1.90, O 2.01, O 2.11", "guest's_Bader_charge_e": 1.88, "cell's_moment_μB": 2.0, "guest's_Hirshfeld_moment_μB": 1.74, "highest_filled_level": {"over_the_film's_valence_edge_eV": 1.86, "share_on_the_guest": 0.74}}, "cell 2": {"charge_correction_in_that_eV": 0.07, "film's_bonds_changed": {"broken": {"Te–O": 4}, "made": {"Te–O": 2}}, "neighbours_Å": "O 1.87, O 1.91, O 2.04, O 2.07, O 2.08, Te 2.71", "guest's_Bader_charge_e": 1.86, "cell's_moment_μB": 2.0, "guest's_Hirshfeld_moment_μB": 1.71, "highest_filled_level": {"over_the_film's_valence_edge_eV": 1.81, "share_on_the_guest": 0.7}}}}, "+2": {"mean_from_its_crystal_eV": {"r²SCAN": -3.44, "r²SCAN+rVV10": -3.58, "PBEsol": -2.99}, "mean_from_the_free_atom_eV": {"r²SCAN": -8.09, "r²SCAN+rVV10": -8.49, "PBEsol": -8.96, "HSE06": -7.44, "DD-PBE0": -7.52}, "r²SCAN_lowest_sites": {"cell 1": {"charge_correction_in_that_eV": 0.11, "film's_bonds_changed": {"broken": {"Te–O": 26}, "made": {"Te–O": 24}}, "neighbours_Å": "O 1.88, O 1.92, O 1.99, O 2.00, O 2.23, O 2.37, Te 2.63", "guest's_Bader_charge_e": 1.95, "cell's_moment_μB": 1.0, "guest's_Hirshfeld_moment_μB": 1.17, "highest_filled_level": {"over_the_film's_valence_edge_eV": 1.06, "share_on_the_guest": 0.2}, "lowest_empty_level": {"over_the_film's_valence_edge_eV": 2.3, "share_on_the_guest": 0.7}}, "cell 2": {"charge_correction_in_that_eV": 0.2, "film's_bonds_changed": {"broken": {"Te–O": 5}, "made": {"Te–O": 1}}, "neighbours_Å": "O 1.65, O 1.87, O 1.95, O 1.95, O 1.96", "guest's_Bader_charge_e": 2.11, "cell's_moment_μB": 1.0, "guest's_Hirshfeld_moment_μB": 0.93, "highest_filled_level": {"over_the_film's_valence_edge_eV": 1.25, "share_on_the_guest": 0.66}, "atoms_within_3.6_Å_of_the_guest_xyz": "O -0.62 -0.77 1.33; O 1.70 0.71 0.32; O -0.76 1.80 0.06; O -1.25 -0.08 -1.50; O 0.91 -1.42 -1.00; Te 3.03 -0.63 0.75; Te 0.01 -1.90 -2.60; Te -1.66 1.66 -2.22"}}}, "+4": {"mean_from_its_crystal_eV": {"r²SCAN": -3.56, "r²SCAN+rVV10": -3.69, "PBEsol": -3.14}, "mean_from_the_free_atom_eV": {"r²SCAN": -8.2, "r²SCAN+rVV10": -8.61, "PBEsol": -9.11, "HSE06": -7.88, "DD-PBE0": -7.9}, "r²SCAN_lowest_sites": {"cell 1": {"charge_correction_in_that_eV": 0.61, "film's_bonds_changed": {"broken": {"Te–O": 26}, "made": {"Te–O": 27}}, "neighbours_Å": "O 1.71, O 1.83, O 1.86, O 1.97, O 2.00", "guest's_Bader_charge_e": 2.13, "cell's_moment_μB": 1.0, "guest's_Hirshfeld_moment_μB": 0.93, "highest_filled_level": {"over_the_film's_valence_edge_eV": 0.83, "share_on_the_guest": 0.71}, "lowest_empty_level": {"over_the_film's_valence_edge_eV": 2.06, "share_on_the_guest": 0.66}}, "cell 2": {"charge_correction_in_that_eV": 0.97, "film's_bonds_changed": {"broken": {"Te–O": 5}, "made": {"Te–O": 1}}, "neighbours_Å": "O 1.75, O 1.80, O 1.92, O 1.92, O 1.96", "guest's_Bader_charge_e": 2.19, "cell's_moment_μB": 1.0, "guest's_Hirshfeld_moment_μB": 0.92, "highest_filled_level": {"over_the_film's_valence_edge_eV": 0.12, "share_on_the_guest": 0.65}, "lowest_empty_level": {"over_the_film's_valence_edge_eV": 1.41, "share_on_the_guest": 0.66}}}}, "+5": {"mean_from_its_crystal_eV": {"r²SCAN": -3.22, "r²SCAN+rVV10": -3.36, "PBEsol": -3.26}, "mean_from_the_free_atom_eV": {"r²SCAN": -7.87, "PBEsol": -9.24, "HSE06": -7.27, "DD-PBE0": -7.36}, "r²SCAN_lowest_sites": {"cell 1": {"charge_correction_in_that_eV": 0.94, "film's_bonds_changed": {"broken": {"Te–O": 28}, "made": {"Te–O": 28}}, "neighbours_Å": "O 1.72, O 1.72, O 1.75, O 1.77, O 2.23", "guest's_Bader_charge_e": 2.3, "cell's_moment_μB": 0, "lowest_empty_level": {"over_the_film's_valence_edge_eV": 1.64, "share_on_the_guest": 0.67}}, "cell 2": {"charge_correction_in_that_eV": 1.08, "film's_bonds_changed": {"broken": {"Te–O": 9}, "made": {"Te–O": 3}}, "guest's_Bader_charge_e": 2.29, "cell's_moment_μB": 0, "lowest_empty_level": {"over_the_film's_valence_edge_eV": 1.29, "share_on_the_guest": 0.69}, "atoms_within_3.6_Å_of_the_guest_xyz": "O -1.06 -0.71 0.96; O -0.68 0.24 -1.66; O 1.48 0.47 1.01; O 0.99 -1.47 -0.65; O -0.36 1.90 0.12; O -2.96 0.87 -0.35; Te -1.96 1.87 -1.63; Te 0.15 -2.31 -2.16; Te 2.81 -0.87 1.26; O 1.77 -2.12 2.15; Te -0.23 3.13 1.55"}}}}, "doubts": ["Some of these results are doubtful; see the notes after them."], "notes_on_the_results": {"doubts": ["At charge +3, the cells' sites rank quite differently in PBEsol, HSE06 and DD-PBE0 than in r²SCAN, so the mean there is probably too high, and its levels unsure."]}, "run_times": ["the guest's starting places, by geometry alone, 2 runs: 5 s each on 4 vCPUs (AMD EPYC 9755).", "relaxations with a learned potential, and not DFT, 24 runs (103 atoms): 6 to 27 s each on one shared H100.", "relaxations at each charge, in r²SCAN at the searches' cutoff, in our DFT code, 2 runs (103 atoms): 310 to 319 s each on one H100.", "relaxations at each charge, in r²SCAN at the searches' cutoff, in our DFT code, 14 runs (103 atoms): 526 to 3,280 s each on 4 vCPUs (AMD EPYC, AMD EPYC 9755).", "relaxations of the film with the guest taken out, in r²SCAN at the searches' cutoff, in our DFT code, 10 runs (102 atoms): 407 to 2,290 s each on 4 vCPUs (AMD EPYC 9755).", "single points in r²SCAN, with the search for lower states, in our DFT code, 10 runs (102 atoms): 60 to 576 s each on 8 vCPUs (AMD EPYC 9755).", "single points in r²SCAN, then r²SCAN+rVV10, then PBEsol, with the search for lower states, in our DFT code, 14 runs (102 to 103 atoms): 82 to 428 s each on 8 vCPUs (AMD EPYC, AMD EPYC 9755).", "single points in HSE06, then DD-PBE0, with the search for lower states, in our DFT code, 2 runs (102 atoms): 13 to 18 s each on one H200.", "single points in HSE06, then DD-PBE0, with the search for lower states, in our DFT code, 12 runs (103 atoms): 15 to 66 s each on one H100.", "the free atom in r²SCAN, in our DFT code (1 atoms): 92 s on 8 vCPUs (AMD EPYC).", "the free atom in r²SCAN+rVV10, in our DFT code (1 atoms): 97 s on 8 vCPUs (AMD EPYC).", "the free atom in PBEsol, in our DFT code (1 atoms): 85 s on 8 vCPUs (AMD EPYC).", "the free atom in HSE06, in our DFT code (1 atoms): 114 s on 8 vCPUs (AMD EPYC).", "the free atom in DD-PBE0, in our DFT code (1 atoms): 189 s on 8 vCPUs (AMD EPYC 9755).", "the guest's own crystal, relaxed in r²SCAN, in our DFT code (1 atoms): 15 s on 8 vCPUs (AMD EPYC).", "the guest's own crystal, relaxed in r²SCAN+rVV10, in our DFT code (1 atoms): 14 s on 8 vCPUs (AMD EPYC).", "the guest's own crystal, relaxed in PBEsol, in our DFT code (1 atoms): 9 s on 8 vCPUs (AMD EPYC)."]}